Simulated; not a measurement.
{"formula": "SrGa2O4", "space_group": "P2_1/c", "property": "vacancy", "of": {"defect": "Sr vacancy", "site": ["Sr", "4e", 0.4639, 0.7374, 0.151], "charge": 0}, "method": {"name": "r²SCAN supercell, relaxed in a fixed cell", "program": "dft", "known_error": "In 25 pure metals the vacancy's energy was 0.3 eV from the measured one on average and up to 1.1 eV off, and five vacancies other than O's in compounds with a gap were 0.2 to 1.1 eV too low; no alloy or metallic compound was checked, and of magnetic compounds only two oxides, whose O vacancies were 0.3 and 0.9 eV too high."}, "notes": ["It is in a supercell of 112 atoms that repeats every 12.3 Å.", "In the compound the chemical potential of Sr is at most its element's, and wherever it is lower, the vacancy costs less by as much.", "Only the neutral defect was calculated, though in a crystal with a gap a charged one may cost less.", "An element's sites are numbered in the order in which the structure lists them.", "The remaining notes are on the crystal's structure and ground state.", "The gap in r²SCAN is typically 20 to 30% too narrow, by our tests."], "caution": "Some of these results are doubtful; see the notes after them.", "values": {"formation_energy_with_its_atom_put_in_its_element_eV": 10.92, "the_same_with_no_atom_moved_eV": 11.7, "element_as": "fcc Sr (space group Fm-3m, ferromagnetic in r²SCAN, unlike the real metal; the moments lower that metal by about 8 meV per Sr atom)", "change_of_net_moment_muB": 2.0}, "structure": {"cell": {"a": 8.387, "b": 8.99, "c": 10.687, "beta": 93.98}, "sites": [["Sr", "4e", 0.0041, 0.2119, 0.3692], ["Sr", "4e", 0.4639, 0.7374, 0.151], ["Ga", "4e", 0.1777, 0.0559, 0.1402], ["Ga", "4e", 0.2201, 0.5645, 0.3697], ["Ga", "4e", 0.2945, 0.1078, 0.6206], ["Ga", "4e", 0.3043, 0.5948, 0.8901], ["O", "4e", 0.0212, 0.0114, 0.8203], ["O", "4e", 0.1524, 0.2439, 0.076], ["O", "4e", 0.2173, 0.5647, 0.0419], ["O", "4e", 0.2261, 0.7495, 0.2926], ["O", "4e", 0.2594, 0.5859, 0.5395], ["O", "4e", 0.2829, 0.0792, 0.2983], ["O", "4e", 0.3516, 0.0585, 0.7859], ["O", "4e", 0.4903, 0.161, 0.5669]], "relaxed_in": "r²SCAN", "starting_structure": "a calculated one from the Materials Project"}, "ground_state": {"method": "r²SCAN", "program": "dft", "energy_above_hull_meV_per_atom": 0, "magnetic_order": "none"}, "notes_on_the_results": {"notes": ["Those differ slightly, which adds to the error of any difference between the runs, and can by itself fail a check.", "Of the sites that DFT relaxed, the cheapest is Sr2.", "Relaxing moves the nearest atoms: 6 O by 0.13 to 0.39 Å outwards. The only distance that shortens by 0.4 Å or more, to under 3.6 Å, is O–Sr, from 3.20 to 2.79 Å.", "The crystal's gap in r²SCAN is 3.85 eV, and the vacancy leaves 1.0 empty states in it, about 0.5 eV above the valence band, and 1.0 empty states about 0.2 eV above the valence band. Its filled levels lie up to about 0.1 eV above the valence band.", "Many real oxides, nitrides and halides trap a hole on one or two anions beside a cation's vacancy, and a functional without exact exchange tends to spread it. So such a vacancy's empty levels may lie much deeper in the gap, and nothing here shows that it is a shallow acceptor.", "A learned potential (PET-OMat) gave DFT its first guesses, and found no other low minimum by pushing the atoms around this vacancy. From the undistorted crystal, DFT reached the same energy. Eight further starting structures for DFT had a new bond between two of the vacancy's anions. Those gave no clearly lower form. Also relaxed: Sr1 from its first guess, 0.08 eV higher (its largest move is O's 0.46 Å and its shortest new contact is O–Sr at 2.93 Å); Sr2 from a starting structure with bonded anions, 0.28 eV higher (its largest move is O's 1.09 Å, its shortest new contact is O–O at 1.53 Å and its highest filled level lies about 0.4 eV above the valence band); Sr2 from a starting structure with bonded anions, 0.38 eV higher (its largest move is O's 1.49 Å, its shortest new contact is O–O at 1.50 Å and its highest filled level lies about 0.4 eV above the valence band); Sr1 from a starting structure with bonded anions, 0.96 eV higher; Sr1 from a starting structure with bonded anions, 1.22 eV higher; Sr2 from a starting structure with bonded anions, 1.27 eV higher; Sr1 from a starting structure with bonded anions, 1.34 eV higher; Sr2 from a starting structure with bonded anions, 1.39 eV higher; Sr1 from a starting structure with bonded anions, 1.61 eV higher."]}, "run_times": {"this_property": ["The learned potential PET-OMat, relaxations of a supercell with a vacancy (111 atoms, 2 defect positions): 2.5 min on 16 vCPUs (AMD EPYC).", "r²SCAN relaxation in a fixed cell, 17 runs (9 k-points): from 53 s (112 atoms, 5 steps) to 8.8 min (111 atoms, spin-polarised, 12 steps) on 16 vCPUs, summing to 67 min.", "r²SCAN single point, 35 runs: from 18 s (56 atoms, 18 k-points) to 9.0 min (111 atoms, 12 k-points, spin-polarised) on 16 vCPUs, summing to 1.9 h.", "r²SCAN single point, 3 runs (111 atoms, 9 k-points, spin-polarised): 12 to 18 min each on 16 vCPUs (Intel Xeon), summing to 43 min.", "Together these used 61 vCPU-hours.", "Its runs, timed or not, include those on the perfect crystal, but not any shared ones behind its element's energy."]}}